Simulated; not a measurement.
{"formula": "Sc0.233Ti0.767N", "space_group": "Fm-3m", "property": "random alloy", "of": {"alloy": "Sc1-xTixN", "x": 0.767}, "method": {"name": "r²SCAN on a special quasirandom cell of 60 atoms, at 0 K and without the entropy of mixing", "program": "The DFT code, and icet 4.0 for the arrangement", "known_error": "We have no test on such alloys, and in our tests on six alloys of two metals, the mixing energy missed the measured or fitted one by 17 meV per atom on average, and by 48 in Cu–Au."}, "notes": ["Sc and Ti differ by an odd number of valence electrons. The cell has no spin and no defect to compensate that, where a real alloy may trap or compensate its carriers.", "Neither end member was found to have moments, and the cell was calculated without spin.", "The distances are means over each shared site's 6 nearest atoms.", "The formation energy is relative to hcp Sc (ferromagnetic in r²SCAN, unlike the real metal; the moments lower it by about 40 meV per atom), ω-Ti (lower in r²SCAN than its usual form) and N₂ molecules.", "Our list of phases has no other structure of this formula, so none was compared."], "caution": "Some of these results are doubtful; see the notes after them.", "values": {"mixing_energy_meV_per_atom": 11.7, "interaction_parameter_eV_per_shared_site": 0.131, "formation_energy_eV_per_atom": -1.986, "density_g_per_cm3": 5.15, "volume_Å3_per_atom": 9.86, "volume_above_vegards_law_percent": -0.4, "mean_nearest_neighbour_distances_Å": {"Sc–N": 2.18, "Ti–N": 2.13}}, "structure": {"cell": {"a": 4.289}, "sites": [[{"Sc": 0.233, "Ti": 0.767}, "4a", 0, 0, 0], ["N", "4b", 0.5, 0.5, 0.5]], "relaxed_in": "r²SCAN", "starting_structure": "one between the relaxed ScN and TiN, both begun in the structure of ScN, which is a measured one from the Crystallography Open Database"}, "ground_state": {"method": "r²SCAN", "program": "dft", "energy_above_hull_meV_per_atom": 14}, "notes_on_the_results": {"notes": ["The cell has no gap in r²SCAN, so HSE06 wasn't run.", "The mixing energy takes the end members on the cell's own k-points, and would be 11.2 meV per atom with them on their usual meshes. In our tests on small cells of metals, the k-points left errors of up to 4 meV per atom in the mixing energy.", "The structure is the supercell's average, in ScN's symmetry, and the atoms lie up to 0.08 Å from its sites. A learned potential took the relaxation's first steps, and DFT finished it."]}, "run_times": {"this_property": ["r²SCAN single point, 11 runs (2 atoms): from 1 s (7×7×7 k-mesh, spin-polarised) to 21 s (5,400 k-points) on 4 vCPUs, summing to 53 s.", "r²SCAN single point (60 atoms, 180 k-points): 6.9 min on 16 vCPUs (AMD EPYC).", "r²SCAN relaxation, 3 runs (2 atoms): from 2 s (9×9×9 k-mesh, 4 steps) to 6 s (22×22×22 k-mesh, 3 steps) on 4 vCPUs, summing to 13 s.", "r²SCAN relaxation (60 atoms, 80 k-points, 6 steps): 10 min on 16 vCPUs (AMD EPYC).", "r²SCAN single point with band energies, 3 runs (2 atoms): from 1 s (10×10×10 k-mesh, bands at 12 k-points) to 2 s (13×13×13 k-mesh, bands at 332 k-points) on 4 vCPUs (Intel Xeon), summing to 5 s.", "The learned potential PET-MAD, first guess at the structure, which DFT may not use (2 atoms): 11 s on 4 vCPUs (AMD EPYC).", "The learned potential PET-MAD, relaxations of the shaken end members, with the choice of their supercell (60 atoms): 31 s on 4 vCPUs (AMD EPYC).", "icet and the learned potential PET-MAD, search for a special quasirandom structure, and its relaxation to start DFT from (60 atoms): 21 s on 4 vCPUs (AMD EPYC).", "Together these used 4.7 vCPU-hours.", "Its runs, timed or not, include those on its pure end members."]}}